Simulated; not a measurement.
{"formula": "C6H12FeN8O8", "space_group": "P-1", "property": "large polarons", "method": {"name": "r²SCAN+rVV10, by Fröhlich's model and Feynman's solution of it, from the band masses, the Born charges and the vibrations at Γ, with the response to a field in r²SCAN", "program": "dft", "known_error": "In our tests on six simple semiconductors and halides, the electrons' coupling lay within 20% of the value that follows from measurements in five (listed by Devreese, arXiv:cond-mat/0004497) and was half of it in CuCl (whose measured phonon we took from memory), and holes, edges of d or f bands and compounds of Pb, Bi or Po weren't tested."}, "notes": ["Masses are in electron masses, at the polar phonons' energy from each band edge, and α is the Fröhlich coupling. The model leaves out short-range forces, which can trap a carrier whatever its α.", "Here k is in the reciprocal vectors of the cell that is given.", "The remaining notes are on the crystal's structure and ground state.", "The gap in r²SCAN+rVV10 is typically 20 to 30% too narrow, by our tests."], "caution": "The crystal's structure or ground state is in some doubt; see the notes after the results.", "structure": {"cell": {"a": 6.52, "b": 6.706, "c": 8.409, "alpha": 109.97, "beta": 89.68, "gamma": 107.39}, "sites": [["Fe", "1a", 0, 0, 0], ["C", "2i", 0.1384, 0.6901, 0.1041], ["C", "2i", 0.1464, 0.4863, 0.1027], ["C", "2i", 0.1182, 0.2045, 0.3826], ["O", "2i", 0.3194, 0.6101, 0.5243], ["O", "2i", 0.3126, 0.0683, 0.9848], ["O", "2i", 0.3615, 0.5623, 0.7654], ["O", "2i", 0.4199, 0.068, 0.6873], ["N", "2i", 0.0072, 0.2929, -0.0015], ["N", "2i", 0.0575, 0.1221, 0.2381], ["N", "2i", 0.1782, 0.2709, 0.5456], ["N", "2i", 0.2906, 0.4911, 0.6139], ["H", "2i", 0.2532, 0.8417, 0.189], ["H", "2i", 0.266, 0.4804, 0.188], ["H", "2i", 0.3584, 0.0798, 0.8732], ["H", "2i", 0.3258, 0.1246, 0.6366], ["H", "2i", 0.3837, 0.9087, 0.6206], ["H", "2i", 0.4157, 0.1856, 0.0767]], "relaxed_in": "r²SCAN+rVV10", "starting_structure": "a measured one from the Crystallography Open Database"}, "values": {"electron_frohlich_coupling": null, "electron_polaron_binding_meV": null, "electron_polaron_mass_m_e": null, "hole_frohlich_coupling": 3.2, "hole_polaron_binding_meV": 195, "hole_polaron_mass_m_e": 9.7, "mean_longitudinal_polar_phonon_meV": 58}, "ground_state": {"method": "r²SCAN+rVV10", "program": "dft", "energy_above_hull_meV_per_atom": 387, "magnetic_order": "none"}, "notes_on_the_results": {"notes": ["ε∞ is 3.69 and ε₀ is 5.03, and 1/ε∞ − 1/ε₀, as a mean over directions, is 0.0768. The longitudinal polar modes that screen most lie between 14 and 185 meV. One mean stands for them only roughly.", "Electrons, at the zone-boundary point k = (0, 0, 0.5): by our interpolation, one of their bands is flat, or curves the other way, in some direction, so no mass is given, and the model isn't applied.", "Holes, at the zone-boundary point k = (0.5, 0, 0): the conductivity mass is 2.9, and α uses ⟨√m⟩² = 5.3. Summed over the polar modes, α is 3.20, and with a mean phonon of 58 meV the length √(ħ/2mω) is 3.5 Å. The polaron is bound by 195 meV, and its mass is 9.7. With the band's anisotropy, the coupling adds to the polaron's mass, to first order, as α = 5.19 would in a round band. By direction and band, the masses run from about 0.94 to 130 or more, so one mass stands for them only roughly. So heavy a carrier, with so short a length, may really be a small polaron, which this model doesn't describe. Many carriers would lie further from the edge than the band was followed, so the conductivity mass and the polaron's mass are rough. The band is no ellipsoid, and by a rough estimate its warping could change the polaron's mass by a tenth to a fifth.", "Each band within 0.12 eV of an edge is calculated out to 0.4 Å⁻¹ from it, and interpolated smoothly between the calculated directions. The conductivity mass is from the carriers' mean squared speed in those bands, by Boltzmann's weights. Their kT is set to two fifths of the phonons' energy, so that a parabolic band's current would be carried at that energy.", "For the coupling and the range of masses, a band is taken as a parabola in each direction, which understates α and the polaron's mass where it flattens further out. Where it doesn't reach the phonons' energy, the parabola is fitted where it comes nearest to that, and is rough. In the coupling, a split-off band counts by its Boltzmann factor at 300 K, or is left out if it's over 0.04 eV away and flat in some direction. A polaron's mass is the conductivity mass times the factor that Feynman's whole solution gives for the ellipsoid that best fits its band.", "The remaining notes are on the crystal's structure and ground state.", "Its volume ends 12% smaller and its cell's b ends 7% shorter than in the measured structure from which it began. The calculation leaves out thermal and zero-point expansion.", "An atom of Fe has a shortest bond of 1.88 Å, against 2.08 in the starting structure. So it may have ended in a lower spin state than the real crystal's, and then the structure, moments and gap aren't the real one's."]}, "run_times": {"this_property": ["r²SCAN+rVV10 finite-difference Γ-point phonons with their ground state (35 atoms, 48 k-points): 15 min on 16 vCPUs (Intel Xeon).", "r²SCAN DFPT permittivity and Born charges with their ground state (35 atoms, 48 k-points, further k-points of its own for the field's response): 80 s on 16 vCPUs (Intel Xeon).", "r²SCAN+rVV10 single point with band energies, 3 runs (35 atoms, 36 k-points): from 4 s (bands at 8 k-points) to 12 s (bands at 189 k-points) on 16 vCPUs (AMD EPYC), summing to 27 s.", "r²SCAN+rVV10 single point with band energies (35 atoms, 36 k-points, bands at 380 k-points): 41 s on 16 vCPUs (Intel Xeon).", "Together these used 4.6 vCPU-hours."]}}